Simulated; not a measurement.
{"formula": "VCoAs", "space_group": "P2_1/m", "property": "relaxed structure and formation energy", "method": {"name": "r²SCAN", "program": "dft", "known_error": "On magnetic metals in our tests, it missed measured formation enthalpies by 0.08 eV per atom and volumes by 2% on average. Its competing phases and elements may have used any of our builds. Put on one zero, their energies agreed within 0.13 meV per atom in nine of ten, but about one magnetic run in fifty ended in another state."}, "notes": ["A learned potential took the relaxation's first steps, and DFT finished it. No distortion of lower symmetry was looked for, except any that an order of spins or orbitals brings, so the crystal may be unstable against one.", "The hull is built from a list of measured and predicted phases of these elements, in the same method. Most of those were relaxed by a learned potential and then loosely by DFT, which in a few left the potential's cell as it was.", "In our tests the cohesive energies of 22 transition metals missed by 0.4 eV per atom on average, and a compound carries its elements' errors in proportion.", "A label such as V1 counts that element's sites, in the structure's order.", "The formation energy is relative to bcc V, ferromagnetic fcc Co (lower in r²SCAN than its usual form) and black As (not its usual form).", "r²SCAN puts the magnetic metals Cr, Fe and Co too low in energy beside many of their compounds, so one that has been made can seem unstable, most of all where that element is among its competing phases. In our tests, the formation energies of CoSb, Co₂P, Zr₂Co, HfCo₂, FeGe, FeSi and Cr₃Si lay about 0.1 to 0.2 eV per atom above measured ones, but those of Pt's alloys with Cr or Fe (CrPt₃, FePt, FePt₃ and Fe₃Pt) lay about as far below.", "r²SCAN can give a metal moments that are too large, or that the real one lacks, and can choose the wrong order.", "r²SCAN's large moments on V made several metals' volumes over 5% too large in our tests."], "caution": "Some of these results are doubtful; see the notes after them.", "values": {"formation_energy_eV_per_atom": -0.424, "energy_above_hull_meV_per_atom": 19, "cohesive_energy_eV_per_atom": 4.51, "band_gap_eV": 0.0, "states_at_fermi_level_per_eV_per_atom": 0.15, "unenhanced_sommerfeld_coefficient_mJ_per_K2_per_mol_of_atoms": 0.34, "density_g_per_cm3": 7.94, "volume_Å3_per_atom": 12.88, "magnetic_order": "antiferromagnetic", "kind_of_order_is_decided_in_this_method": true, "net_moment_μB_per_formula_unit": 0.0, "dimensions_of_bonding": 3, "is_polar": false, "nearest_neighbours_Å": {"Co–As": 2.28, "V–As": 2.49}, "neighbours": {"V1": "5 As (1 at 2.50, 2 at 2.58 and 2 at 2.62 Å), 7 Co at 2.67 to 2.89 Å and 3 V (1 at 3.10, 1 at 3.12 and 1 at 3.17 Å) [1 more As at 3.41 Å]", "V2": "5 As (1 at 2.54, 2 at 2.58 and 2 at 2.60 Å), 5 Co (2 at 2.76 and 3 at 2.85 Å) and 5 V at 3.12 to 3.19 Å [1 more As at 3.49 Å]", "V3": "5 As (1 at 2.49 and 4 at 2.60 Å), 6 Co at 2.72 to 2.98 Å and 4 V (1 at 3.10, 2 at 3.14 and 1 at 3.19 Å)", "Co1": "4 As (1 at 2.29, 1 at 2.31 and 2 at 2.39 Å), 3 Co (1 at 2.54 and 2 at 2.61 Å) and 5 V (1 at 2.72, 2 at 2.75 and 2 at 2.80 Å) [CoAs₄ tetrahedron, angles 98 to 116°]", "Co2": "4 As (1 at 2.30, 2 at 2.32 and 1 at 2.33 Å), 2 Co at 2.65 Å and 6 V (1 at 2.67, 2 at 2.75 and 3 at 2.85 Å) [CoAs₄ tetrahedron, angles 98 to 116°]", "Co3": "4 As (1 at 2.28, 1 at 2.30 and 2 at 2.36 Å), 1 Co at 2.54 Å and 7 V at 2.76 to 2.98 Å [CoAs₄ tetrahedron, angles 98 to 114°]", "As1": "5 Co (1 at 2.31, 2 at 2.36 and 2 at 2.39 Å) and 4 V (1 at 2.49, 1 at 2.50 and 2 at 2.60 Å)", "As2": "3 Co (1 at 2.28, 1 at 2.29 and 1 at 2.30 Å) and 6 V (2 at 2.58 and 4 at 2.60 Å) [AsCo₃V₆ tricapped trigonal prism]", "As3": "4 Co (1 at 2.30, 2 at 2.32 and 1 at 2.33 Å) and 5 V (1 at 2.54, 2 at 2.58 and 2 at 2.62 Å)"}, "lowest_mixture_of_other_formulas": [{"formula": "V4Co5As5", "space_group": "I-4", "share_of_atoms": 0.583, "formation_energy_eV_per_atom": -0.444, "structure_is_from": "OQMD"}, {"formula": "V4As3", "space_group": "C2/m", "share_of_atoms": 0.292, "formation_energy_eV_per_atom": -0.629, "structure_is_from": "the Materials Project"}, {"formula": "Co", "share_of_atoms": 0.125}], "energy_above_that_mixture_meV_per_atom": 18}, "structure": {"cell": {"a": 6.018, "b": 3.723, "c": 10.345, "beta": 90.1}, "sites": [["V", "2e", 0.0246, 0.25, 0.2097], ["V", "2e", 0.5283, 0.25, 0.1209], ["V", "2e", 0.6584, 0.25, 0.4195], ["Co", "2e", 0.0048, 0.25, 0.5883], ["Co", "2e", 0.1415, 0.25, 0.9611], ["Co", "2e", 0.6366, 0.25, 0.7071], ["As", "2e", 0.2445, 0.25, 0.4144], ["As", "2e", 0.2647, 0.25, 0.7503], ["As", "2e", 0.762, 0.25, 0.9171]], "relaxed_in": "r²SCAN", "before_relaxation": {"source": "a calculated one from the Alexandria database", "space_group": "P2_1/m", "cell": {"a": 6.032, "b": 3.711, "c": 10.38, "beta": 90.41}, "sites": [["V", "2e", 0.029, 0.25, 0.2106], ["V", "2e", 0.5337, 0.25, 0.1202], ["V", "2e", 0.6602, 0.25, 0.4175], ["Co", "2e", 0.0052, 0.25, 0.5877], ["Co", "2e", 0.1404, 0.25, 0.9609], ["Co", "2e", 0.6338, 0.25, 0.7057], ["As", "2e", 0.2473, 0.25, 0.415], ["As", "2e", 0.2637, 0.25, 0.7506], ["As", "2e", 0.7557, 0.25, 0.9171]]}}, "notes_on_the_results": {"notes": ["The states at the Fermi level are averaged over about 0.1 eV. Its bands overlap so little that this average may be what gives it most of them, so they and the Sommerfeld coefficient are only rough.", "Through its 5 As, V1 shares edges with 5 V and 7 Co, and corners with 11 V (V–As–V 123 to 140°) and 5 Co. Through its 5 As, V2 shares edges with 7 V and 5 Co, and corners with 8 V (V–As–V 134 to 140°) and 8 Co. Through its 5 As, V3 shares edges with 6 V and 6 Co, and corners with 7 V (V–As–V 123 to 140°) and 9 Co. Through its 4 As, Co1 shares edges with 5 V and 3 Co, and corners with 8 V and 8 Co (Co–As–Co 102 to 143°). Through its 4 As, Co2 shares edges with 6 V and 2 Co, and corners with 9 V and 7 Co (Co–As–Co 107 to 126°). Through its 4 As, Co3 shares edges with 7 V and 1 Co, and corners with 5 V and 11 Co (Co–As–Co 104 to 143°).", "The crystal lies 19 meV per atom above another structure of this formula, one from the Materials Project in space group Pnma. That structure has a formation energy of −0.444 eV per atom and 12.9 Å³ per atom, and is listed with 12 atoms in its primitive cell. On its own mesh of k-points, that structure's gap is 0.2 eV in r²SCAN (a full calculation may find another magnetic order, and a gap that differs by about 1 eV).", "It has no gap, as the valence and conduction bands overlap, by at least 0.17 eV.", "Its bands, in r²SCAN, touch or overlap only slightly, and that functional can close a real gap."]}, "run_times": {"relaxation_and_ground_state": ["The learned potential PET-OMat, first guess at the structure, which DFT may not use (18 atoms): 7 s on 4 vCPUs (Intel Xeon).", "r²SCAN single point (18 atoms, 48 k-points, spin-polarised): 3.9 min on 4 vCPUs (Intel Xeon).", "r²SCAN relaxation, 3 runs (spin-polarised, 5 steps): from 55 s (18 atoms, 160 k-points) to 84 s (36 atoms, 80 k-points) on 16 vCPUs (Intel Xeon), summing to 3.7 min.", "r²SCAN single point, 54 runs: from 10 s (18 atoms, 192 k-points, light settings) to 98 s (18 atoms, 392 k-points, spin-polarised) on 16 vCPUs, summing to 46 min.", "r²SCAN single point with band energies, 3 runs (36 atoms, 196 k-points, spin-polarised): from 2.2 min (bands at 13 k-points) to 3.9 min (bands at 144 k-points) on 16 vCPUs (Intel Xeon), summing to 8.2 min.", "Together these used 16 vCPU-hours."]}}